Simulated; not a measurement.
{"formula": "Fe4Ir3Pd", "space_group": "Pmmm", "property": "magnetic ground state among collinear orders", "method": {"name": "r²SCAN", "program": "dft", "known_error": "On metals of V to Ni other than oxides and halides in our tests, it told rightly whether a magnet has a net moment or is an antiferromagnet in 82 of 96, made strong magnets' net moments 14% too large on average, and gave moments to 13 of 22 that have no magnetic order. Its competing phases and elements may have used any of our builds. Put on one zero, their energies agreed within 0.13 meV per atom in nine of ten, but about one magnetic run in fifty ended in another state."}, "notes": ["The moments are spins alone, and a site's is that within a sphere whose radius is about 0.4 of its atom's shortest bond.", "A label such as Fe1 counts that element's sites, in the structure's order.", "The values with spin–orbit coupling rest on a further run, with no atom moved and the spins started along c. All the others leave it out.", "r²SCAN puts the magnetic metals Cr, Fe and Co too low in energy beside many of their compounds, so one that has been made can seem unstable, most of all where that element is among its competing phases.", "Plain r²SCAN's moments in the antiferromagnetic metals that we tested were about right where the measured ones are large, but 1 to 2 μB too high where those are about 2 μB or less. Plain r²SCAN also gives moments, small or large, to many metals that have no magnetic order."], "caution": "Some of these results are doubtful; see the notes after them.", "structure": {"cell": {"a": 3.407, "b": 3.973, "c": 7.931}, "sites": [["Fe", "1a", 0, 0, 0], ["Fe", "1c", 0, 0, 0.5], ["Fe", "2r", 0, 0.5, 0.2448], ["Ir", "1f", 0.5, 0.5, 0], ["Ir", "2s", 0.5, 0, 0.2501], ["Pd", "1h", 0.5, 0.5, 0.5]], "relaxed_in": "r²SCAN", "starting_structure": "a calculated one from the Alexandria database"}, "values": {"magnetic_order": "antiferromagnetic", "kind_of_order_is_decided_in_this_method": true, "net_moment_μB_per_formula_unit": 0.0, "site_moments_μB": {"Fe1": [3.23, -3.23], "Fe2": [3.31, -3.31], "Fe3": [3.26, -3.26]}, "with_spin_orbit": {"sizes_of_spin_moments_μB": {"Fe": 3.25}}, "without_it_on_the_same_k_points": {"sizes_of_spin_moments_μB": {"Fe": 3.26}}, "list_of_orders": [{"order": "the ground state's order (spins opposed in all of the Fe1–Fe3 pairs at 2.78 Å, all of the Fe2–Fe3 pairs at 2.84 Å and all of the Fe1–Fe1 pairs at 3.41 Å)", "energy_meV_per_magnetic_atom": -171}, {"order": "spins opposed in none of the Fe1–Fe3 pairs at 2.78 Å, none of the Fe2–Fe3 pairs at 2.84 Å and all of the Fe1–Fe1 pairs at 3.41 Å", "energy_meV_per_magnetic_atom": -77}, {"order": "spins opposed in all of the Fe1–Fe3 pairs at 2.78 Å, none of the Fe2–Fe3 pairs at 2.84 Å and all of the Fe1–Fe1 pairs at 3.41 Å", "energy_meV_per_magnetic_atom": -75}, {"order": "parallel spins", "energy_meV_per_magnetic_atom": 0}]}, "ground_state": {"method": "r²SCAN", "program": "dft", "energy_above_hull_meV_per_atom": 28}, "notes_on_the_results": {"notes": ["By their coarse meshes of k-points, the list's energies can be several meV off.", "Spins are opposed in all of the Fe1–Fe3 pairs at 2.78 Å and in all of the Fe2–Fe3 pairs at 2.84 Å. The spins form alternating (120) layers, 1.7 Å apart.", "This is the lowest state found from 36 collinear starts. The list's distances and energies, per Fe, are from rougher runs with fewer k-points, on one structure close to the final one. With the two compared states relaxed and with the full k-points, this state lies 102 meV per Fe below parallel spins. The list leaves out further states, from −21 up."]}}